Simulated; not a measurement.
{"formula": "Sr4SnO6", "space_group": "R-3c", "property": "orbital make-up of the electronic states", "method": {"name": "r²SCAN, with Löwdin's projections of the states", "program": "our DFT code", "known_error": "In our tests on 61 crystals, our DFT code and VASP agreed within 0.05 eV on a centre and 1 point on a share nine times in ten, but another choice of orbitals often changes a share by 10 to 60% of itself, and typically moves a centre by 0.1 eV, or by 0.3 for an early metal's d and 0.7 for a metal's p."}, "notes": ["Our DFT code projects the states on free atoms' orbitals, made orthogonal by Löwdin's method, and our own script averages over energy, so counts and shares are approximate.", "A shell's centre is the mean energy of the middle 80% of its filled states, over all its element's atoms, and its marks are the means around their 10% and 90% points. Its count includes its share of the bonds, so a formally empty shell has one too.", "What a shell has below the lowest energy that is counted, as in the 2s bands of N, O and F, is left out, so its count can be short.", "Energies are from the valence-band top, and states are counted down to −12 eV, or −17 for Sn 5s. A shell may have gaps between its marks, so its centre is a mean and needn't be a level. Weight in a distant band can pull a mark far out, and the centre too.", "The shares of the highest filled and the lowest empty state are means over any states that are degenerate with them. Those within 0.3 eV can differ, since a flatter band nearby can outweigh that state.", "The empty d shell of Sr is projected on for the shares, and not for the counts.", "The d shell of Sr is wide enough to take in part of the neighbours' states, so its weight in the filled states can be too high.", "These states are calculated without spin–orbit coupling, which would split Sn 5p.", "The remaining notes are on the crystal's structure and ground state.", "The gap in r²SCAN is typically 20 to 30% too narrow, by our tests."], "caution": "Some of these results are doubtful; see the notes after them.", "structure": {"cell": {"a": 9.895, "c": 12.043}, "sites": [["Sr", "6a", 0, 0, 0.25], ["Sr", "18e", 0.3599, 0, 0.25], ["Sn", "6b", 0, 0, 0], ["O", "36f", 0.0276, 0.1851, 0.3987]], "relaxed_in": "r²SCAN", "starting_structure": "a calculated one from the Alexandria database"}, "values": {"filled_shells": {"Sn 5s": {"electrons_per_atom": 0.7, "centre_eV": -5.45, "lower_mark_eV": -6.2, "upper_mark_eV": -5.4}, "Sn 5p": {"electrons_per_atom": 0.9, "centre_eV": -2.82, "lower_mark_eV": -3.0, "upper_mark_eV": -2.3}, "O 2p": {"electrons_per_atom": 5.3, "centre_eV": -1.13, "lower_mark_eV": -3.0, "upper_mark_eV": -0.2}}, "shares_within_0.3_eV_of_the_valence_band_top_percent": {"O 2p": 94, "Sr 4d": 3, "the rest": 2}, "shares_within_0.3_eV_of_the_conduction_band_bottom_percent": {"Sn 5s": 14, "Sr 4d": 10, "O 2p": 7, "the rest": 69}, "shares_of_the_highest_filled_state_percent": {"O 2p": 96, "Sr 4d": 3, "the rest": 1}, "shares_of_the_lowest_empty_state_percent": {"Sn 5s": 14, "Sr 4d": 9, "O 2p": 4, "the rest": 73}}, "ground_state": {"method": "r²SCAN", "program": "our DFT code", "energy_above_hull_meV_per_atom": 25, "magnetic_order": "none"}, "notes_on_the_results": {"notes": ["The rest of the states lies in shells that aren't named, such as most elements' outer s, or in no orbital, as between the atoms. At the conduction-band bottom it is so large that the named shells are a poor description. Most metals' empty p shells aren't projected on, so their neighbours' counts and shares take in part of that weight."]}, "run_times": {"this_property": ["Our DFT code, r²SCAN single point with density of states, 2 runs (22 atoms, 4×4×4 k-mesh, 8×8×8 k-mesh for the density of states): 13 to 29 s each on 16 vCPUs.", "Of these, the runs added for the analysis of the shells used 7.7 vCPU-minutes.", "Of these, the runs added for the analysis of the band edges used 3.5 vCPU-minutes."]}}